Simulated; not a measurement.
{"formula": "Tl2ZrF6", "space_group": "P4_2/mnm", "property": "spin–orbit splittings at the band edges", "method": {"name": "r²SCAN with spin–orbit coupling", "program": "dft", "known_error": "In our tests on 11 semiconductors with no atom heavier than tellurium, r²SCAN's split-off energies were typically 5% under the measured ones (in Carrier and Wei, arXiv:cond-mat/0403409), while its gaps are usually too narrow, and its spin splittings have had only one test against measurement (Sakano et al., arXiv:1205.3005)."}, "notes": ["The bands, and so the gap, were made self-consistent with spin–orbit coupling, with no atom moved.", "The crystal has an inversion, which with time reversal keeps every level twofold, so no band's spins are split.", "Coordinates of k are in the reciprocal axes of the conventional cell.", "The remaining notes are on the crystal's structure and ground state.", "The gap of a halide in r²SCAN is typically 25 to 35% too narrow, by our tests.", "With spin–orbit coupling a gap in r²SCAN is usually too narrow, so it needn't be nearer the real one than the gap without."], "caution": "The crystal's structure or ground state is in some doubt; see the notes after the results.", "structure": {"cell": {"a": 5.678, "c": 11.965}, "sites": [["Tl", "4e", 0, 0, 0.3371], ["Zr", "2a", 0, 0, 0], ["F", "4f", 0.2523, 0.2523, 0], ["F", "8j", 0.3275, 0.3275, 0.3774]], "relaxed_in": "r²SCAN", "starting_structure": "a calculated one from the Open Quantum Materials Database"}, "values": {"r²SCAN_gap_without_the_coupling_eV": 5.16, "r²SCAN_gap_with_the_coupling_eV": 4.9, "valence_top_at": "Γ", "conduction_bottom_at": "near k = (0.38, 0, 0)", "valence_spin_splitting_meV": 0, "valence_spin_splitting_coefficient_α_eV_Å": 0, "conduction_spin_splitting_meV": 0, "conduction_spin_splitting_coefficient_α_eV_Å": 0}, "ground_state": {"method": "r²SCAN", "program": "dft", "energy_above_hull_meV_per_atom": 44, "magnetic_order": "none"}, "notes_on_the_results": {"notes": ["Without the coupling, neither edge is a threefold level that lies clear of the other bands, so no split-off energy is given.", "The remaining notes are on the crystal's structure and ground state.", "The crystal lies 44 meV per atom above another structure of this formula, one built by analogy with a form of K₂ZrF₆, in space group C2/c."]}, "run_times": {"this_property": ["r²SCAN+SOC single point with band energies (18 atoms, 32 k-points, with a search for the band edges over many further k-points): 22 s on 16 vCPUs (Intel Xeon)."]}}